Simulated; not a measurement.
{"formula": "FeRuIr4", "space_group": "Cmc2_1", "property": "Mössbauer parameters", "of": {"nucleus": "99Ru"}, "method": {"name": "r²SCAN", "program": "dft", "known_error": "In our tests its isomer shifts missed 11 measured ones by 0.06 mm/s on average, of a range of 1.9."}, "notes": ["The parameters are for atoms at rest. Velocities are for the γ ray of 89.4 keV. The coupling is eQVzz, for the excited level's tabulated quadrupole moment Q of +231 mb (Stone, IAEA, INDC(NDS)-0833, 2021).", "The hyperfine field rests on the calculated magnetic order, leaves out its orbital and dipolar parts, which can be as large, and isn't given as a value. In our tests on two oxides, with parallel spins, it was 0.9 and 2.9 times the measured one.", "The isomer shift is against Ru metal, from the density at the nucleus by a straight line that is fitted to the measured shifts of 11 sites. Four of those are complex ions, which we calculated in salts of our own choice. We haven't compared this nucleus's calculated couplings with measured ones.", "Spin–orbit coupling is left out, which can move the gradients at and beside Ir. In our tests it moved some heavy elements' by next to nothing, and Bi's in Bi₂Se₃ by over half.", "The gradients are those of the magnetic state, whose order, uneven filling of the orbitals or slight distortion can give a site a gradient or an asymmetry that the structure's symmetry forbids.", "The remaining notes are on the crystal's structure and ground state.", "r²SCAN puts the magnetic metals Cr, Fe and Co too low in energy beside many of their compounds, so one that has been made can seem unstable, most of all where that element is among its competing phases.", "r²SCAN can give a metal moments that are too large, or that the real one lacks, and can choose the wrong order."], "structure": {"cell": {"a": 2.714, "b": 14.001, "c": 8.725}, "sites": [["Fe", "4a", 0, 0.1682, 0], ["Ru", "4a", 0, 0.2782, 0.249], ["Ir", "4a", 0, 0.0564, 0.7526], ["Ir", "4a", 0, 0.1699, 0.4993], ["Ir", "4a", 0, 0.3855, 0.7471], ["Ir", "4a", 0, 0.4979, 0.5017]], "relaxed_in": "r²SCAN", "starting_structure": "a calculated one from the Alexandria database"}, "values": {"sites": {"Ru": {"isomer_shift_mm_per_s": -0.11, "quadrupole_coupling_mm_per_s": -0.14, "Vzz_1e21_V_per_m2": -1.84, "asymmetry": 0.08, "Vzz_axis": "at 28° to its shortest bond (to Fe)", "contact_hyperfine_field_T": null}}}, "ground_state": {"method": "r²SCAN", "program": "dft", "energy_above_hull_meV_per_atom": 71, "magnetic_order": "antiferromagnetic"}, "notes_on_the_results": {"notes": ["At Ru the calculation gives a contact hyperfine field of size 6.5 T.", "By Löwdin's projections, Ru's d orbitals hold 7.27 electrons, and dxy + dx²−y² − (dxz + dyz)/2 − dz² is −0.15, with z along the axis of Vzz. These counts move charge from anions to cations, so they compare only between sites with like neighbours, and to about 0.03 electron. A positive imbalance makes Vzz more positive, but uneven p orbitals, which aren't counted, often outweigh it."]}, "run_times": {"this_property": ["r²SCAN single point with electric field gradients, 2 runs (12 atoms, spin-polarised): 3.3 min (540 k-points) and 4.7 min (1,344 k-points) on 16 vCPUs (Intel Xeon).", "r²SCAN single point (12 atoms, 540 k-points, spin-polarised): 3.0 min on 16 vCPUs (Intel Xeon).", "Together these used 2.9 vCPU-hours."]}}